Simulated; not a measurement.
{"material": "A free film of polar orthorhombic (Pca2₁) Hf0.5Zr0.5O2 with (111) faces, 5 layers of cations thick, with its lattice free, with 1 × (OH⁻ added on the polarisation's positive face and H⁺ added on its negative one) in the cell", "series": ["A free film of polar orthorhombic (Pca2₁) Hf0.5Zr0.5O2 with (111) faces, 5 layers of cations thick, with 1 × (OH⁻ added on the polarisation's positive face and H⁺ added on its negative one) in the cell. What changes is the strain.", "A free film of polar orthorhombic (Pca2₁) Hf0.5Zr0.5O2 with (111) faces, 5 layers of cations thick, with its lattice free. What changes is what cancels the polarisation's bound charge.", "A free film of a compound in the phase polar orthorhombic (Pca2₁) with (111) faces, 5 layers of cations thick, with its lattice free, with 1 × (OH⁻ added on the polarisation's positive face and H⁺ added on its negative one) in the cell. What changes is the compound."], "method": "Plane-wave PAW DFT in VASP 6.6.1, with static nuclei and a 600 eV cutoff, on a neutral periodic film of Zr10Hf10O41H2 with 14 Å of vacuum and a dipole correction. It was cut from the crystal's r²SCAN+rVV10 structure (indexed on a cell of 5.248, 5.039 and 5.061 Å at 90.0°, 90.2° and 90.0°), with a face of 7.142 × 7.275 Å at 60.9°. Hf and Zr fill alternate planes, which cross the film. Energies are on a 1×2 k-mesh that is shifted off Γ. Levels are on a 2×2 one with Γ, which can miss a band's edge, and so are HSE06's energies, as differences from r²SCAN+rVV10's. One-shot HSE06 is HSE06's energy and levels on r²SCAN+rVV10's orbitals, without self-consistency. There is no vibrational energy, substrate or electrode. It began as the film that was found at that lattice with the help of the learned potential PET-MAD, whose search is in its own record, and r²SCAN+rVV10 then relaxed its atoms and its face's cell, with steps from PET-MAD. Areas are those before that, and its bonds are compared with the crystal's with that strain undone. Every atom was free, with no symmetry. The other functionals' values are single points on that structure and on its crystal's. By our own marks, a film keeps its phase if at most a twentieth of its middle layers' bonds break, as few are new, and as vectors they lie within 0.35 Å of the crystal's on average. A bond that moves by over 1.2 Å counts as broken.", "known_errors": ["We have no measured energy for this sort of ending.", "The crystals' ionisation energies in HSE06, one-shot or self-consistent, against 9 from photoemission on oxides and GaN: 7% off on average (our mark is 10%), and 3 are too large in size; the changes between them are 71% off (mark 50%), and 24 of 27 go the right way. This missed our marks.", "A search with twice the effort, from another seed, found a lower form, by over 0.02 J/m², in 3 of 34 films with an ending or moved ions that keep their phase. The largest gain was 0.09 J/m², or 8% of their mean surface energy.", "The records give the forms so found, but a film with no such start may have missed as much.", "With hydrogen on the faces, the levels depend on which of several nearly tied arrangements is lowest. In 33 of our first 94 watered films with several forms, those within 0.1 eV of each other differed by over 0.5 eV in the vacuum's step, and by up to 1.9 eV, or 30% of an ionisation energy.", "In PBEsol, Quantum ESPRESSO's energies for each area differ from VASP's by 1.1% on average, in 82 of our bare films.", "On average over the 306 of our bare Hf0.5Zr0.5O2 films that had both, one-shot HSE06 differs from self-consistent HSE06 by 0.2% in the energy for each area, +0.05 eV (+0.6%) in the ionisation energy and +0.13 eV (+2.4%) in the gap."], "thickness_at_the_crystal's_density_nm": 1.47, "r²SCAN+rVV10_phase": "Of the 53 bonds that its middle has as cut, it has broken 0, and it has made 0 new. As vectors they lie 0.06 Å from the crystal's. The coordination there is 6.8. So it keeps its phase.", "energies": {"about": "The film's energy over that of its crystal and the gases, for the area of its two faces, so it's their mean. The cell takes up 1 H2O, as free molecules at 0 K.", "surface_energy_J_per_m2": {"r²SCAN+rVV10": 1.15, "r²SCAN": 0.96, "PBEsol": 0.886, "LDA": 0.992, "one-shot HSE06": 0.88, "spread_as_percent_of_the_main_value": 23}, "the_compound's_usual_phase": "monoclinic (P2₁/c)", "the_film's_energy_over_that_phase's_crystal_and_the_gases_meV_per_cation": {"r²SCAN+rVV10": 364.4, "r²SCAN": 326.5, "PBEsol": 306.1, "LDA": 324.3, "one-shot HSE06": 315.4}, "its_own_crystal's_part_of_that_meV_per_cation": {"r²SCAN+rVV10": 38.7, "r²SCAN": 54.6, "PBEsol": 55.2, "LDA": 43.3, "one-shot HSE06": 66.1}, "energy_of_the_change_from_the_bare_film_eV": {"for": "each pair of charges", "r²SCAN+rVV10": -2.71, "r²SCAN": -2.455, "PBEsol": -2.414, "LDA": -2.937, "one-shot HSE06": -2.134, "methods_agree_on_the_sign": "yes"}}, "r²SCAN+rVV10_stress": {"principal_strains_percent": [-0.29, -2.66], "energy_gained_by_freeing_the_lattice_meV_per_cation": 21.1}, "r²SCAN+rVV10_polarisation": {"the_crystal's_bound_charge_by_formal_charges": "0.87 e on each face of the cell (31 μC/cm²), positive on the bottom", "opposite_charge_of_the_moved_ions_e": 1, "cations'_mean_shift_against_the_anions_along_x_y_and_the_normal_A": {"in_the_crystal": [0.204, -0.127, -0.16], "in_the_film's_middle": [0.209, -0.146, -0.19]}, "about_that_shift": "The film's is the crystal's, plus the mean change in each middle cation's offset from the centre of the 8 anions that are its nearest in the unstrained crystal. ", "that_shift_in_the_middle_along_the_crystal's_as_percent_of_it": 110}, "levels_eV": {"the_top's_vacuum_over_the_bottom's": {"r²SCAN+rVV10": -0.11, "r²SCAN": -0.11, "PBEsol": -0.11, "LDA": -0.1}, "about_the_edges": "Against the vacuum beside each face. The film's own edges are its last filled and first empty levels, wherever in the film they lie. The crystal's edges are those of the bulk, placed by the mean potential at the middle layers' cations, so they leave out surface states and confinement.", "the_film's_own_edges": {"r²SCAN+rVV10": {"top": {"ionisation_energy": 6.4, "electron_affinity": 1.99}, "bottom": {"ionisation_energy": 6.51, "electron_affinity": 2.1}, "gap": 4.42}, "one-shot HSE06": {"top": {"ionisation_energy": 7.15, "electron_affinity": 1.52}, "bottom": {"ionisation_energy": 7.26, "electron_affinity": 1.63}, "gap": 5.63}}, "the_crystal's_edges": {"r²SCAN+rVV10": {"top": {"ionisation_energy": 6.47, "electron_affinity": 1.92}, "bottom": {"ionisation_energy": 6.58, "electron_affinity": 2.03}, "gap": 4.55}, "one-shot HSE06": {"top": {"ionisation_energy": 7.22, "electron_affinity": 1.44}, "bottom": {"ionisation_energy": 7.33, "electron_affinity": 1.55}, "gap": 5.78}}, "change_in_the_crystal's_ionisation_energy_from_the_bare_film_as_the_faces'_mean": {"r²SCAN+rVV10": -0.76, "one-shot HSE06": -0.76, "methods_agree_on_the_sign": "yes"}}, "r²SCAN+rVV10_structure": {"about": "Coordinations are Hoppe's effective ones, with their weighted bond lengths. An anion's charge is Bader's, with its hydrogens'. A face's anions are those down to 1.2 Å under its outer layer of cations.", "space_group_within_0.05_A": "P1", "its_cut_leaves_two_like_faces": false, "the_crystal": {"coordination": 6.8, "bond_A": 2.139, "bader_charge_e": 2.67, "anions": ["4 O on 3 cations at 2.11 Å, -1.33 e", "4 O on 4 cations at 2.18 Å, -1.35 e"]}, "layers_of_cations_from_the_top": {"coordination": [5.9, 6.8, 6.8, 6.7, 6.1], "bond_A": [2.108, 2.129, 2.13, 2.132, 2.136], "bader_charge_e": [2.64, 2.67, 2.67, 2.67, 2.65]}, "spacings_between_them_A": [2.977, 2.991, 2.978, 2.996], "their_changes_from_the_crystal's_percent": [1.0, 1.4, 1.0, 1.6], "each_face's_anions_and_any_foreign_ones_inside": {"top": ["1 O on 2 cations at 1.98 Å, -1.26 e", "4 O on 3 cations at 2.14 Å, -1.33 e", "2 O on 4 cations at 2.17 Å, -1.33 e", "1 OH on 2 cations at 2.19 Å, -0.71 e"], "bottom": ["5 O on 3 cations at 2.17 Å, -1.32 e", "2 O on 4 cations at 2.17 Å, -1.34 e", "1 OH on 2 cations at 2.22 Å, -0.69 e"]}, "cell_A": [[6.952, 0.009, 0.0], [3.455, 6.341, 0.0], [0.0, 0.0, 30.1]], "fractional_positions": {"H": "0.2910 0.3103 0.7673; 0.3828 0.8425 0.2327", "O": "0.2471 0.2752 0.7398; 0.7333 0.9840 0.7298; 0.3101 0.8710 0.7221; 0.7931 0.3455 0.7199; 0.1335 0.6564 0.7051; 0.6725 0.6939 0.6780; 0.1303 0.1871 0.6668; 0.5041 0.2819 0.6642; 0.9280 0.9586 0.6393; 0.3939 0.6637 0.6298; 0.9912 0.5487 0.6253; 0.4742 0.9989 0.6206; 0.7974 0.3483 0.6041; 0.3332 0.3689 0.5783; 0.7944 0.8645 0.5684; 0.1715 0.9598 0.5643; 0.5828 0.6402 0.5397; 0.0485 0.3529 0.5310; 0.6537 0.2288 0.5269; 0.1349 0.6810 0.5205; 0.4569 0.0296 0.5058; 0.9954 0.0495 0.4792; 0.4546 0.5413 0.4687; 0.8226 0.6467 0.4648; 0.2415 0.3192 0.4403; 0.7027 0.0417 0.4335; 0.3200 0.9099 0.4280; 0.7959 0.3634 0.4211; 0.1140 0.7121 0.4097; 0.6561 0.7311 0.3780; 0.1117 0.2220 0.3689; 0.4795 0.3331 0.3642; 0.8701 0.0033 0.3464; 0.3365 0.7444 0.3382; 0.9882 0.5849 0.3282; 0.4485 0.0504 0.3212; 0.7561 0.4153 0.3020; 0.3186 0.3972 0.2746; 0.0428 0.0641 0.2723; 0.7815 0.8848 0.2698; 0.4296 0.7327 0.2547", "Hf": "0.9831 0.0063 0.7024; 0.9877 0.4760 0.6947; 0.6635 0.6811 0.6022; 0.6510 0.1662 0.6003; 0.3258 0.3578 0.5034; 0.3164 0.8438 0.4992; 0.9864 0.0385 0.4053; 0.9756 0.5272 0.4005; 0.6418 0.7324 0.3062; 0.6521 0.1922 0.3001", "Zr": "0.4767 0.0235 0.6949; 0.4707 0.5533 0.6943; 0.1440 0.2180 0.5966; 0.1335 0.7095 0.5916; 0.8019 0.9023 0.4976; 0.7939 0.3897 0.4930; 0.4594 0.5840 0.3984; 0.4585 0.0737 0.3934; 0.1229 0.2725 0.3016; 0.1281 0.7582 0.2916"}}, "run_times": ["a crystal's r²SCAN+rVV10 relaxation in VASP, with steps from PET-MAD, 2 runs (12 atoms): 255 to 281 s each on 16 vCPUs (AMD EPYC, Intel Xeon).", "a search of the faces with the learned potential PET-MAD, 5 runs (60 to 63 atoms): 336 to 644 s each on 16 vCPUs (AMD EPYC).", "a film's r²SCAN+rVV10 relaxation in VASP, with steps from PET-MAD, 10 runs (60 to 63 atoms): 705 to 2,308 s each on 16 vCPUs (AMD EPYC, Intel Xeon).", "relaxations with the learned potential PET-MAD, 3 runs (60 to 63 atoms): 43 to 122 s each on 8 vCPUs (AMD EPYC, Intel Xeon).", "a film's single points in VASP, in r²SCAN+rVV10, r²SCAN, PBEsol and the LDA, with Bader's charges by critic2, 2 runs (60 to 63 atoms): 1,176 to 1,403 s each on 16 vCPUs (AMD EPYC, Intel Xeon).", "a film's one-shot HSE06 single point in VASP, after one in r²SCAN+rVV10, 2 runs (60 to 63 atoms): 1,181 to 2,319 s each on 16 vCPUs (AMD EPYC).", "a crystal's single points in VASP, in r²SCAN+rVV10, r²SCAN, PBEsol and the LDA, with Bader's charges by critic2 (12 atoms): 248 s on 8 vCPUs (AMD EPYC).", "a crystal's one-shot HSE06 single point in VASP, after one in r²SCAN+rVV10, 3 runs (12 atoms): 174 to 248 s each on 8 vCPUs (AMD EPYC).", "a crystal's single points in VASP, in r²SCAN+rVV10, r²SCAN, PBEsol and the LDA, with Bader's charges by critic2, 2 runs (12 atoms): 169 to 322 s each on 16 vCPUs (AMD EPYC).", "a molecule's r²SCAN+rVV10 relaxation in VASP, and its single points in the other functionals (3 atoms): 457 s on 16 vCPUs (AMD EPYC)."]}